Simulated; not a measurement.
{"formula": "Y4Au2In5", "space_group": "P2/m", "property": "plasma frequency and Fermi velocity", "method": {"name": "r²SCAN", "program": "The DFT code and BoltzTraP2 26.3.1", "known_error": "In our tests on 28 metals, its plasma frequencies missed the measured ones by 13% in the median and were mostly too high, most of all in the magnets Fe and FeSn, at 1.7 and 2.6 times the measured."}, "notes": ["BoltzTraP2 interpolated the bands from 1550 irreducible k-points. The sums over the Fermi surface are at 300 K, without spin–orbit coupling. The plasma frequency is Drude's, unscreened. All electrons are taken to have one mean free path λ, which isn't calculated. Correlations that make electrons heavier are left out."], "values": {"plasma_frequency_eV": 4.04, "rms_fermi_velocity_1e5_m_per_s": 5.37, "resistivity_times_mean_free_path_1e-16_ohm_m2": 16.9, "lowest_plasma_frequency_eV": 3.15, "highest_plasma_frequency_eV": 5.2, "resistivity_times_mean_free_path_along_best_axis_1e-16_ohm_m2": 10.3, "resistivity_times_mean_free_path_along_worst_axis_1e-16_ohm_m2": 27.1}, "structure": {"cell": {"a": 7.706, "b": 3.637, "c": 9.814, "beta": 94.78}, "sites": [["Y", "2m", 0.261, 0, 0.5607], ["Y", "2m", 0.3195, 0, 0.1317], ["Au", "2n", 0.4284, 0.5, 0.362], ["In", "1b", 0, 0.5, 0], ["In", "2n", 0.0447, 0.5, 0.3138], ["In", "2n", 0.3253, 0.5, 0.8492]], "relaxed_in": "r²SCAN", "starting_structure": "a calculated one from the Alexandria database"}, "ground_state": {"method": "r²SCAN", "program": "dft", "energy_above_hull_meV_per_atom": 60, "magnetic_order": "none"}, "notes_on_the_results": {"notes": ["The plasma frequency is 5.20 eV along b, 3.48 at 22° from a and 3.15 at 13° from [101], with a root mean square of 4.04. On their own k-mesh, these sums have 0.54 states per eV and atom at the Fermi level.", "The resistivity times λ is 10.3 × 10⁻¹⁶ Ω m² along b, 23.1 at 21° from a and 27.1 at 14° from [101], with a harmonic mean of 16.9."]}, "run_times": {"this_property": ["r²SCAN single point with band energies, 7 runs (11 atoms, 160 k-points): from 15 s (bands at 217 k-points) to 49 s (bands at 1,550 k-points) on 16 vCPUs (AMD EPYC), summing to 2.6 min.", "BoltzTraP2, band interpolation and Boltzmann transport, 4 runs (11 atoms, 8 bands): from 3 s (80 irreducible k-points) to 13 s (1,550 irreducible k-points) on 4 vCPUs (AMD EPYC), summing to 27 s.", "Together these used 43 vCPU-minutes."]}}